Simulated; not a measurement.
{"formula": "C8H14Cl4CuN4S2", "space_group": "P-1", "property": "relaxed structure and formation energy", "method": {"name": "r²SCAN+rVV10", "program": "dft", "known_error": "On molecular and organic crystals with hydrogen in our tests, none with a Hubbard U, it put 14 formation energies 0.1 eV per atom below their measured enthalpies, and made volumes 5% too small, on average. Its competing phases and elements may have used any of our builds. Put on one zero, their energies agreed within 0.13 meV per atom in nine of ten, but about one magnetic run in fifty ended in another state."}, "notes": ["The hull is built from a list of measured and predicted phases of these elements, in the same method. Most of those were relaxed by a learned potential and then loosely by DFT, which in a few left the potential's cell as it was.", "In our tests the cohesive energies of 22 transition metals missed by 0.4 eV per atom on average, and a compound carries its elements' errors in proportion.", "The formation energy leaves out zero-point energy, which matters with so much hydrogen, and in our tests those of compounds rich in N–H bonds lay 0.06 to 0.19 eV per atom below their measured enthalpies.", "The cohesive energy is relative to free atoms, and not to free molecules.", "An organic compound can lie far above the hull and still keep, since its bonds change only over high barriers.", "The groups are judged by their atoms' distances, and leave out bonds to metals.", "A label such as C1 counts that element's sites, in the structure's order.", "The formation energy is relative to fcc Cu, graphite, N₂ molecules, H₂ molecules, orthorhombic S₈ and Cl₂ molecules.", "Our list of phases has no other structure of this formula, so none was compared.", "r²SCAN binds monovalent Cu in halides too weakly against divalent Cu and the metal, by 0.3 to 0.5 eV for each Cu atom in our tests against measurement. So it makes the real CuCl, CuBr and CuI unstable, and halides with less Cu too stable.", "Without a U, the gap in r²SCAN+rVV10 of a compound with moments on an open d shell can be several times too narrow.", "r²SCAN+rVV10 can choose the wrong magnetic order, or give one to a crystal that really has none."], "caution": "Some of these results are doubtful; see the notes after them.", "structure": {"cell": {"a": 7.681, "b": 8.405, "c": 13.456, "alpha": 105.26, "beta": 100.24, "gamma": 102.46}, "sites": [["Cu", "2i", 0.0396, 0.0675, 0.2405], ["C", "2i", 0.1607, 0.722, 0.5383], ["C", "2i", 0.2337, 0.4015, 0.0148], ["C", "2i", 0.2912, 0.6799, 0.9815], ["C", "2i", 0.3054, 0.5531, 0.9005], ["C", "2i", 0.3468, 0.562, 0.7982], ["C", "2i", 0.3382, 0.7398, 0.5078], ["C", "2i", 0.4771, 0.1911, 0.6007], ["C", "2i", 0.492, 0.7068, 0.5524], ["N", "2i", 0.196, 0.2664, 0.0479], ["N", "2i", 0.2741, 0.3973, 0.9216], ["N", "2i", 0.3587, 0.7976, 0.4216], ["N", "2i", 0.4313, 0.1389, 0.6792], ["H", "2i", 0.1217, 0.8422, 0.5523], ["H", "2i", 0.051, 0.6245, 0.4743], ["H", "2i", 0.1776, 0.2815, 0.1226], ["H", "2i", 0.1696, 0.6854, 0.6104], ["H", "2i", 0.2122, 0.1537, 0.0053], ["H", "2i", 0.2251, 0.4917, 0.7326], ["H", "2i", 0.2741, 0.2841, 0.8699], ["H", "2i", 0.2521, 0.8249, 0.3773], ["H", "2i", 0.3073, 0.8127, 0.987], ["H", "2i", 0.3002, 0.124, 0.6871], ["H", "2i", 0.4585, 0.5046, 0.7834], ["H", "2i", 0.3868, 0.6953, 0.8], ["H", "2i", 0.4807, 0.3352, 0.3788], ["H", "2i", 0.4843, 0.9124, 0.2788], ["S", "2i", 0.2361, 0.6064, 0.0845], ["S", "2i", 0.3353, 0.2538, 0.513], ["Cl", "2i", 0.0135, 0.1393, 0.6803], ["Cl", "2i", 0.1272, 0.3548, 0.2843], ["Cl", "2i", 0.2562, 0.9875, 0.8462], ["Cl", "2i", 0.2899, 0.0179, 0.1906]], "relaxed_in": "r²SCAN+rVV10", "before_relaxation": {"source": "a measured one from the Crystallography Open Database", "space_group": "P-1", "cell": {"a": 7.75, "b": 8.474, "c": 13.683, "alpha": 104.49, "beta": 100.02, "gamma": 102.83}, "sites": [["Cu", "2i", 0.0427, 0.0651, 0.2395], ["C", "2i", 0.1637, 0.7231, 0.5367], ["C", "2i", 0.2328, 0.4031, 0.0158], ["C", "2i", 0.2867, 0.6787, 0.9813], ["C", "2i", 0.2976, 0.5548, 0.9017], ["C", "2i", 0.3348, 0.5652, 0.7989], ["C", "2i", 0.3405, 0.7406, 0.5057], ["C", "2i", 0.4779, 0.1909, 0.6035], ["C", "2i", 0.4927, 0.7096, 0.5488], ["N", "2i", 0.2005, 0.2713, 0.0505], ["N", "2i", 0.2679, 0.4, 0.923], ["N", "2i", 0.3589, 0.7974, 0.4189], ["N", "2i", 0.4328, 0.138, 0.6807], ["H", "2i", 0.0805, 0.7556, 0.4901], ["H", "2i", 0.1128, 0.6073, 0.5335], ["H", "2i", 0.1815, 0.2791, 0.1096], ["H", "2i", 0.1839, 0.7952, 0.6064], ["H", "2i", 0.2144, 0.1799, 0.0147], ["H", "2i", 0.2422, 0.6034, 0.7629], ["H", "2i", 0.2678, 0.3062, 0.8837], ["H", "2i", 0.2733, 0.8286, 0.383], ["H", "2i", 0.3035, 0.7909, 0.9815], ["H", "2i", 0.3334, 0.1338, 0.6888], ["H", "2i", 0.3339, 0.4552, 0.7576], ["H", "2i", 0.452, 0.6438, 0.8106], ["H", "2i", 0.4941, 0.3287, 0.393], ["H", "2i", 0.4965, 0.8984, 0.2836], ["S", "2i", 0.2374, 0.6055, 0.0843], ["S", "2i", 0.3359, 0.2509, 0.5168], ["Cl", "2i", 0.0128, 0.1386, 0.68], ["Cl", "2i", 0.1299, 0.3494, 0.2844], ["Cl", "2i", 0.2492, 0.9934, 0.8496], ["Cl", "2i", 0.2913, 0.0163, 0.1898]]}}, "values": {"formation_energy_eV_per_atom": -0.285, "energy_above_hull_meV_per_atom": 198, "cohesive_energy_eV_per_atom": 4.2, "band_gap_eV": 0.64, "gap_is_direct": false, "least_direct_gap_eV": 0.7, "density_g_per_cm3": 1.83, "volume_Å3_per_atom": 12.01, "magnetic_order": "ferromagnetic", "kind_of_order_is_decided_in_this_method": false, "net_moment_μB_per_formula_unit": 1.0, "covalent_groups_of_non_metals_per_formula_unit": {"C4H7N2S": 2}, "dimensions_of_bonding": 0, "is_polar": false, "nearest_neighbours_Å": {"N–H": 1.02, "C–H": 1.08, "C–N": 1.32, "C–C": 1.35, "C–S": 1.72, "H–Cl": 2.16, "Cu–Cl": 2.23}, "neighbours": {"Cu": "4 Cl at 2.23 to 2.27 Å [CuCl₄, with angles of 95 to 139°]", "C1 and C5": "3 H at 1.09 Å and 1 C at 1.48 Å", "C2 and C7": "2 N at 1.32 to 1.34 Å (124° apart) and 1 S at 1.72 to 1.73 Å", "C3 and C8": "1 H at 1.08 Å, 1 C at 1.35 Å and 1 S at 1.74 Å (C–C–S 112°)", "C4 and C6": "2 C at 1.35 to 1.48 Å and 1 N at 1.39 Å", "N1 and N4": "2 H at 1.02 Å (119 to 120° apart) and 1 C at 1.32 Å", "N2 and N3": "1 H at 1.02 to 1.03 Å and 2 C at 1.34 to 1.39 Å (C–N–C 115°)", "H1, H2, H4, H6, H9, H11, H12 and H13": "1 C at 1.08 to 1.09 Å", "H3, H8, H10 and H14": "1 N at 1.02 to 1.03 Å, facing 1 Cl at 2.16 to 2.23 Å (N–H···Cl 162 to 177°)", "H5 and H7": "1 N at 1.02 Å, facing 1 Cl at 2.35 to 2.40 Å (N–H···Cl 145 to 148°)", "S1 and S2": "2 C at 1.72 to 1.74 Å (90° apart)", "Cl1": "2 H at 2.16 and 2.22 Å (bonded to other atoms) and 1 Cu at 2.27 Å", "Cl2 and Cl4": "1 H at 2.22 to 2.23 Å (bonded to another atom) and 1 Cu at 2.23 to 2.24 Å", "Cl3": "1 Cu at 2.25 Å"}, "lowest_mixture_of_other_formulas": [{"formula": "NH4Cl", "space_group": "P-43m", "share_of_atoms": 0.636, "formation_energy_eV_per_atom": -0.706, "structure_is_from": "the Materials Project"}, {"formula": "C", "share_of_atoms": 0.242}, {"formula": "CuS2", "space_group": "Pnnm", "share_of_atoms": 0.068, "formation_energy_eV_per_atom": -0.214, "structure_is_from": "the Materials Project"}, {"formula": "CuCl2", "space_group": "C2/m", "share_of_atoms": 0.023, "formation_energy_eV_per_atom": -0.804, "structure_is_from": "the Materials Project"}, {"formula": "N2", "space_group": "P4_2/mnm", "share_of_atoms": 0.015, "formation_energy_eV_per_atom": -0.047, "structure_is_from": "the Materials Project"}, {"formula": "S", "share_of_atoms": 0.015}], "energy_above_that_mixture_meV_per_atom": 198}, "measured": ["The calculation began from the structure of COD 2005003 (Acta Crystallographica C, 1996, doi:10.1107/S010827019501225X)."], "notes_on_the_results": {"notes": ["DFT reaches this structure both by itself and after a learned potential has taken the relaxation's first steps. No distortion of lower symmetry was looked for, except any that an order of spins or orbitals brings, so the crystal may be unstable against one.", "Another state ties with parallel spins, which are shown by convention.", "The lowest orders that were compared lie within 1 meV per magnetic atom of each other, so in this method the crystal would order only below about 10 K, if at all, unless other pairs of spins couple more strongly.", "The strongest bonds, judged by their lengths, form separate C₄H₇N₂S and CuCl₄ groups, and the shortest contact between those is H–Cl at 2.16 Å. Between atoms other than H it is N–Cl at 3.16 Å.", "The magnetic order is undecided, since the lowest states are too close to rank with confidence.", "The gap depends on the order: in r²SCAN+rVV10 and on the same k-points, another state, with opposed spins and no net moment, has a gap that is 0.08 eV wider.", "The band gap runs from the top of the valence bands at the zone-boundary point k = (0.5, −0.5, 0) in the majority spin to the bottom of the conduction bands at Γ in the other. The least direct gap within one spin lies at Γ. Here k is in the reciprocal axes of the conventional cell."]}, "run_times": {"relaxation_and_ground_state": ["The learned potential PET-MAD, first guess at the structure, which DFT may not use (66 atoms): 40 s on 4 vCPUs (Intel Xeon).", "r²SCAN+rVV10 single point, 27 runs: from 10 s (66 atoms, 18 k-points, light settings) to 57 s (66 atoms, 64 k-points, spin-polarised) on 16 vCPUs, summing to 12 min.", "r²SCAN+rVV10 relaxation, 7 runs (spin-polarised): from 20 s (66 atoms, 18 k-points, 2 steps) to 4.0 min (66 atoms, 24 k-points, 19 steps) on 16 vCPUs, summing to 9.2 min.", "r²SCAN+rVV10 single point with band energies, 2 runs (66 atoms, 64 k-points, spin-polarised): 66 s (bands at 29 k-points) and 2.0 min (bands at 116 k-points) on 16 vCPUs (AMD EPYC).", "Together these used 6.6 vCPU-hours."]}}